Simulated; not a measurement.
{"formula": "MgSn2Se4", "space_group": "C2", "property": "orbital make-up of the electronic states", "method": {"name": "r²SCAN+rVV10, with Löwdin's projections of the states", "program": "our DFT code", "known_error": "In our tests on 61 crystals, our DFT code and VASP agreed within 0.05 eV on a centre and 1 point on a share nine times in ten, but another choice of orbitals often changes a share by 10 to 60% of itself, and typically moves a centre by 0.1 eV, or by 0.3 for an early metal's d and 0.7 for a metal's p."}, "notes": ["Our DFT code projects the states on free atoms' orbitals, made orthogonal by Löwdin's method, and our own script averages over energy, so counts and shares are approximate.", "A shell's centre is the mean energy of the middle 80% of its filled states, over all its element's atoms, and its marks are the means around their 10% and 90% points. Its count includes its share of the bonds, so a formally empty shell has one too.", "Energies are from the valence-band top, and states are counted down to −17 eV. A shell may have gaps between its marks, so its centre is a mean and needn't be a level. Weight in a distant band can pull a mark far out, and the centre too.", "The shares of the highest filled and the lowest empty state are means over any states that are degenerate with them. Those within 0.3 eV can differ, since a flatter band nearby can outweigh that state.", "The rest of the states lies in shells that aren't named, such as most elements' outer s, or in no orbital, as between the atoms. Most metals' empty p shells aren't projected on, so their neighbours' counts and shares take in part of that weight.", "These states are calculated without spin–orbit coupling, which would split Se 4p and Sn 5p."], "caution": "The crystal's structure or ground state is in some doubt; see the notes after the results.", "values": {"filled_shells": {"Sn 5s": {"electrons_per_atom": 1.6, "centre_eV": -6.8, "lower_mark_eV": -11.8, "upper_mark_eV": -1.2}, "Sn 5p": {"electrons_per_atom": 1.9, "centre_eV": null, "lower_mark_eV": null, "upper_mark_eV": -2.0}, "Se 4p": {"electrons_per_atom": 4.7, "centre_eV": -2.72, "lower_mark_eV": -5.4, "upper_mark_eV": -1.1}}, "shares_within_0.3_eV_of_the_valence_band_top_percent": {"Se 4p": 60, "Sn 5s": 26, "Sn 5p": 10, "the rest": 4}, "shares_within_0.3_eV_of_the_conduction_band_bottom_percent": {"Se 4p": 54, "Sn 5s": 26, "Sn 5p": 14, "the rest": 6}, "shares_of_the_highest_filled_state_percent": {"Se 4p": 58, "Sn 5s": 31, "Sn 5p": 8, "the rest": 3}, "shares_of_the_lowest_empty_state_percent": {"Se 4p": 54, "Sn 5s": 25, "Sn 5p": 17, "the rest": 5}}, "structure": {"cell": {"a": 8.524, "b": 9.192, "c": 6.537, "beta": 126.54}, "sites": [["Mg", "2a", 0, 0, 0], ["Sn", "2a", 0, 0.444, 0], ["Sn", "2b", 0, 0.7532, 0.5], ["Se", "4c", 0.223, 0.6526, 0.9591], ["Se", "4c", 0.2285, 0.8954, 0.4506]], "relaxed_in": "r²SCAN+rVV10", "starting_structure": "a calculated one from the Alexandria database"}, "ground_state": {"method": "r²SCAN+rVV10", "program": "our DFT code", "energy_above_hull_meV_per_atom": 130, "magnetic_order": "none"}, "notes_on_the_results": {"notes": ["Part of Sn 5p lies far down, among the s bands, which pull its lower mark down to −13.1 eV, and can pull its centre too, which comes out at −4.96 eV, so neither is given as a value.", "The remaining notes are on the crystal's structure and ground state.", "At its size, the gap in r²SCAN+rVV10 is typically 20 to 40% too narrow, by our tests, and can be under half the real one."]}, "run_times": {"this_property": ["Our DFT code, r²SCAN+rVV10 single point with density of states (7 atoms, 6×6×6 k-mesh, 1,100-point k-mesh for the density of states): 36 s on 16 vCPUs (AMD EPYC)."]}}